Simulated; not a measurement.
{"formula": "Sc12Co5In", "space_group": "Immm", "property": "Bader charges", "method": {"name": "r²SCAN, with Bader's analysis of the density", "program": "our DFT code", "known_error": "In our tests on over 100 crystals, our DFT code's and VASP's mean charges of an element differed by 0.01 e in the median, and by about 0.3 e at most, in perchlorates, where our DFT code's match a calculation with all the electrons."}, "notes": ["Sites are numbered by element in the order of the structure's list, and are given only where an element's atoms differ by 0.05 e or more.", "A Bader charge is not an oxidation state: in a salt it's usually smaller, and in an alloy it also counts how the atoms share the space.", "Our own script averages the atoms' charges, and gives any maximum of the density on a bond between two like atoms of a non-metal or metalloid to those atoms.", "Electrons between the atoms, as in an electride, count as an atom's unless the density has a maximum there.", "The remaining notes are on the crystal's structure and ground state.", "r²SCAN puts the magnetic metals Cr, Fe and Co too low in energy beside many of their compounds, so one that has been made can seem unstable, most of all where that element is among its competing phases.", "r²SCAN can give a metal moments that are too large, or that the real one lacks, and can choose the wrong order."], "caution": "Some of these results are doubtful; see the notes after them.", "values": {"mean_charges_e": {"Sc": null, "Co": -2.17, "In": -2.54}, "charges_of_unlike_sites_e": {"Co1": -2.62, "Co2": -2.01, "Co3": -2.11}, "mean_basin_volumes_Å3": {"Sc": 14.1, "Co": 26.0, "In": 41.2}, "electrons_outside_the_atoms_per_formula_unit": null}, "structure": {"cell": {"a": 8.735, "b": 8.701, "c": 9.234}, "sites": [["Sc", "8l", 0, 0.3012, 0.3125], ["Sc", "8m", 0.1981, 0, 0.2209], ["Sc", "8n", 0.1854, 0.2809, 0], ["Co", "2a", 0, 0, 0], ["Co", "4e", 0.3718, 0, 0], ["Co", "4j", 0.5, 0, 0.3833], ["In", "2c", 0.5, 0.5, 0]], "relaxed_in": "r²SCAN", "starting_structure": "a calculated one from the Alexandria database"}, "ground_state": {"method": "r²SCAN", "program": "our DFT code", "energy_above_hull_meV_per_atom": 6, "magnetic_order": "ferrimagnetic", "kind_of_order_is_decided_in_this_method": false}, "notes_on_the_results": {"notes": ["The density has maxima away from the nuclei, whose 1.26 electrons per formula unit belong to no atom.", "Some are so faint that a small change of the density could remove them. Sc has +1.22 e with them and about +1.12 without, so its charge is not settled.", "The basins leave out 3% of the cell, where the density is under 0.001 electrons per bohr³ or belongs to no atom.", "The remaining notes are on the crystal's structure and ground state.", "The magnetic order is undecided, since the lowest states are too close to rank with confidence."]}, "run_times": {"this_property": ["Our DFT code, r²SCAN single point with Bader charges (18 atoms, 256 k-points, spin-polarised): 18 min on 16 vCPUs (Intel Xeon)."]}}